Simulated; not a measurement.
{"formula": "Ni2ZrSn", "space_group": "Fm-3m", "property": "relaxed structure and ground state", "method": {"name": "r²SCAN+D4", "program": "dft", "in_general": "The crystal is relaxed with density functional theory in a plane-wave PAW code, using r²SCAN+D4, with spin. That is r²SCAN, a meta-GGA functional, with the D4 correction for dispersion forces. DFT starts from a learned potential's guess (PET-MAD or PET-OMat) where that lies near the starting structure, and from the starting structure too where the guess goes far. A few collinear magnetic orders are tried wherever a moment survives, and the relaxation keeps the starting symmetry unless such an order lowers it. All this is at 0 K, for perfectly ordered crystals, without zero-point energy, spin–orbit coupling or a Hubbard U. D4 adds an attraction between pairs of atoms, whose strength goes by their elements, their numbers of neighbours and their estimated charges, and a term for triples. For many elements the pairs' strength can change abruptly with the number of neighbours, which put steps of up to 40 meV per atom in the energies of their measured crystals as we scaled the cells. Such steps turned up with Be, Na, Mg, K, Ca, Cr, Mn, Fe, Co, Ni, Rb, Sr, Tc, Ru, Pd, In, Sn, Cs, Ba, Eu, Re, Os, Tl and Pb, though seldom with some of them. Smaller ones, of up to about 7 meV per atom, also turned up with some of the other elements, most often Mo and W.", "caveats": ["Grey tin, the reference for Sn, really lies about 0.02 eV per atom below white tin, the metal (Mehl et al., arXiv:2010.07168), and r²SCAN makes that 0.13. So a metal's formation energy can be about 0.1 eV too high for each Sn atom, as our fit to measured intermetallics also finds, with a wide scatter. That changes its energy above competing phases only as far as elemental Sn is one of those competing phases."]}, "notes": ["Grey tin, the reference for Sn, really lies about 0.02 eV per atom below white tin, the metal (Mehl et al., arXiv:2010.07168), and r²SCAN makes that 0.13. So a metal's formation energy can be about 0.1 eV too high for each Sn atom, as our fit to measured intermetallics also finds, with a wide scatter. That changes its energy above competing phases only as far as elemental Sn is one of those competing phases.", "The dispersion term of r²SCAN+D4 can change abruptly with an atom's number of neighbours. As we scaled measured crystals' cells, this put steps of up to 12 meV per atom in the energies of some with Ni, and of up to 7 meV per atom in the energies of some with Sn. We didn't check this crystal or its elements' references for such a step. One could make its cell and energy wrong."], "structure": {"cell": {"a": 6.249}, "sites": [["Ni", "8c", 0.25, 0.25, 0.25], ["Zr", "4a", 0, 0, 0], ["Sn", "4b", 0.5, 0.5, 0.5]], "relaxed_in": "r²SCAN+D4", "starting_structure": "a measured one from the Crystallography Open Database", "before_relaxation": {"space_group": "Fm-3m", "cell": {"a": 6.276}, "sites": [["Ni", "8c", 0.25, 0.25, 0.25], ["Zr", "4a", 0, 0, 0], ["Sn", "4b", 0.5, 0.5, 0.5]]}}, "values": {"volume_Å3_per_atom": 15.25, "density_g_per_cm3": 8.91, "formation_energy_eV_per_atom": -0.507, "band_gap_eV": 0.0, "magnetic_order": "none"}, "measured": ["Measured at an unlisted temperature: a = 6.276 Å (Journal of Magnetism and Magnetic Materials 30, 374, 1983; COD 1539558). The relaxed volume is 1.3% smaller."], "notes_on_the_results": {"notes": ["Relaxed Ni₂ZrSn: space group Fm-3m, 4 atoms in the primitive cell, 15.25 Å³ per atom, 8.91 g/cm³", "Neighbours: Ni has 4 Zr at 2.71 Å, 4 Sn at 2.71 Å and 6 Ni at 3.12 Å. Zr has 8 Ni at 2.71 Å and 6 Sn at 3.12 Å. Sn has 8 Ni at 2.71 Å and 6 Zr at 3.12 Å.", "Formation energy: −0.507 eV per atom, from ferromagnetic fcc Ni (space group Fm-3m), ω-Zr (space group P6/mmm; r²SCAN+D4 puts this form 13 meV per atom lower than hcp Zr) and grey Sn (space group Fd-3m).", "Magnetism: no moments. No lower state came from starting with parallel spins.", "Band gap (r²SCAN+D4): none, so it is a metal. The density of states at the Fermi level, averaged over about 0.1 eV, is 0.50 per eV per atom."]}, "run_times": {"this_calculation": ["r²SCAN+D4 single point, 4 runs (4 atoms): from 3 s (5×5×5 k-mesh, spin-polarised) to 3 s (8×8×8 k-mesh, spin-polarised, light settings) on 4 vCPUs (AMD EPYC), summing to 12 s.", "r²SCAN+D4 relaxation, 2 runs (4 atoms): 4 s (9×9×9 k-mesh, 5 steps) and 7 s (15×15×15 k-mesh, 4 steps) on 4 vCPUs (AMD EPYC).", "r²SCAN+D4 single point with band energies (4 atoms, 9×9×9 k-mesh, bands at 132 k-points): 4 s on 4 vCPUs (AMD EPYC).", "Together these used 1.8 vCPU-minutes."]}}